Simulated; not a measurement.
{"formula": "CrNiAs2", "space_group": "Pnnm", "property": "orbital make-up of the electronic states", "method": {"name": "r²SCAN, with Löwdin's projections of the states", "program": "our DFT code", "known_error": "In our tests on 61 crystals, our DFT code and VASP agreed within 0.05 eV on a centre and 1 point on a share nine times in ten, but another choice of orbitals often changes a share by 10 to 60% of itself, and typically moves a centre by 0.1 eV, or by 0.3 for an early metal's d and 0.7 for a metal's p."}, "notes": ["Our DFT code projects the states on free atoms' orbitals, made orthogonal by Löwdin's method, and our own script averages over energy, so counts and shares are approximate.", "A shell's centre is the mean energy of the middle 80% of its filled states, over all its element's atoms, and its marks are the means around their 10% and 90% points. Its count includes its share of the bonds, so a formally empty shell has one too.", "Energies are from the Fermi level, and states are counted down to −12 eV, or −17 for Cr 3d, As 4s and As 4p. A shell may have gaps between its marks, so its centre is a mean and needn't be a level. Weight in a distant band can pull a mark far out, and the centre too.", "Densities of states are of both spins, and are converged to about 5%, except beside narrow peaks and in dips. Those at the Fermi level are averaged over about 0.1 eV, so beside a steep edge they take in its tail.", "The rest of the states lies in shells that aren't named, such as most elements' outer s, or in no orbital, as between the atoms. Most metals' empty p shells aren't projected on, so their neighbours' counts and shares take in part of that weight.", "The remaining notes are on the crystal's structure and ground state.", "The crystal's relaxation began in space group Pmn2_1 with 8 atoms in the primitive cell, and ended within 0.03 Å of the higher symmetry of space group Pnnm.", "r²SCAN puts the magnetic metals Cr, Fe and Co too low in energy beside many of their compounds, so one that has been made can seem unstable, most of all where that element is among its competing phases.", "r²SCAN can give a metal moments that are too large, or that the real one lacks, and can choose the wrong order."], "caution": "The crystal's structure or ground state is in some doubt; see the notes after the results.", "values": {"filled_shells": {"Cr 3d": {"electrons_per_atom": 5.0, "centre_eV": -2.34, "lower_mark_eV": -5.3, "upper_mark_eV": -0.8}, "Ni 3d": {"electrons_per_atom": 8.8, "centre_eV": -2.24, "lower_mark_eV": -4.0, "upper_mark_eV": -0.9}, "As 4s": {"electrons_per_atom": 1.7, "centre_eV": -11.52, "lower_mark_eV": -12.8, "upper_mark_eV": -7.8}, "As 4p": {"electrons_per_atom": 3.7, "centre_eV": -3.78, "lower_mark_eV": -6.0, "upper_mark_eV": -1.2}}, "states_at_the_fermi_level_per_eV_per_atom": 0.47, "mean_states_per_eV_per_atom_in_ranges_from_the_fermi_level": {"−1.5 to 0 eV": 0.8, "−0.3 to 0 eV": 0.47, "0 to 0.3 eV": 0.43, "0 to 1.5 eV": 0.48}, "shares_at_the_fermi_level_percent": {"As 4p": 34, "Ni 3d": 34, "Cr 3d": 25, "As 4s": 3, "the rest": 4}, "states_at_the_fermi_level_per_eV_per_atom_of_its_element": {"Cr 3d": 0.47, "Ni 3d": 0.63, "As 4s": 0.032, "As 4p": 0.32}}, "structure": {"cell": {"a": 5.305, "b": 6.39, "c": 3.655}, "sites": [["Cr", "2a", 0, 0, 0], ["Ni", "2d", 0, 0.5, 0.5], ["As", "4g", 0.2281, 0.3402, 0]], "relaxed_in": "r²SCAN", "starting_structure": "a calculated one from the Open Quantum Materials Database"}, "ground_state": {"method": "r²SCAN", "program": "our DFT code", "energy_above_hull_meV_per_atom": 57, "magnetic_order": "antiferromagnetic"}, "notes_on_the_results": {"notes": ["Within 1.5 eV of the Fermi level the density of states, per eV and atom and averaged over about 0.1 eV, is highest (1.49) at the lower end of that range. Within 1.5 eV of the Fermi level it is lowest (0.35) at +0.35 eV.", "The remaining notes are on the crystal's structure and ground state.", "In its magnetic order, a distortion shifts atoms by up to 0.09 Å, which is averaged out in the structure that is given."]}, "run_times": {"this_property": ["Our DFT code, r²SCAN single point with density of states (32 atoms, 160 k-points, 648-point k-mesh for the density of states, spin-polarised): 15 min on 16 vCPUs (AMD EPYC)."]}}